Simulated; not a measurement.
{"formula": "Mn2PtSe6", "space_group": "C2/m", "property": "effective masses", "method": {"name": "r²SCAN+rVV10 without spin–orbit coupling or phonons, as the bare bands' conductivity masses, averaged over each edge's carriers at 300 K", "program": "The DFT code and BoltzTraP2 26.3.1", "known_error": "We have no test on magnets, whose masses depend strongly on the functional."}, "notes": ["A carrier's mass is the harmonic mean over directions.", "The distance to the next band is the least at one k-point, among the states within 0.1 eV of the edge.", "The moments are held in their order, which a real crystal may have lost at 300 K. Another order, even of nearly the same energy, can halve or double a heavy mass.", "The remaining notes are on the crystal's structure and ground state.", "The ground state's band edges weren't searched for again with spin–orbit coupling, so its gap with that may be too wide. The ground state's two gaps alone don't show whether spin–orbit coupling has inverted the bands.", "r²SCAN+rVV10 can choose the wrong magnetic order, or give one to a crystal that really has none."], "caution": "Some of these results are doubtful; see the notes after them.", "values": {"electron_mass_mₑ": 1.1, "electron_masses_by_direction_mₑ": {"along b": 0.5, "at 4° from a": 1.5, "at 4° from the normal to the ab plane": 8.7}, "electron_mass_within_layers_mₑ": 0.83, "electron_density_of_states_mass_mₑ": 3.8, "effective_density_of_conduction_states_at_300_K_per_cm3": 1.8e+20, "distance_to_the_next_conduction_band_of_its_spin_eV": 0.1, "hole_mass_mₑ": 0.87, "hole_masses_by_direction_mₑ": {"at 26° from c": 0.42, "along b": 1.7, "at 13° from [101]": 2.0}, "hole_mass_within_layers_mₑ": 1.8, "hole_density_of_states_mass_mₑ": 2.2, "effective_density_of_valence_states_at_300_K_per_cm3": 8e+19, "distance_to_the_next_valence_band_of_its_spin_eV": 0.05}, "structure": {"cell": {"a": 15.77, "b": 3.601, "c": 7.211, "beta": 104.14}, "sites": [["Mn", "4i", 0.3316, 0, 0.6649], ["Pt", "2a", 0, 0, 0], ["Se", "4i", 0.1641, 0, 0.0948], ["Se", "4i", 0.1696, 0, 0.5735], ["Se", "4i", 0.4939, 0, 0.7567]], "relaxed_in": "r²SCAN+rVV10", "starting_structure": "a calculated one from the Alexandria database"}, "ground_state": {"method": "r²SCAN+rVV10", "program": "dft", "energy_above_hull_meV_per_atom": 21, "magnetic_order": "antiferromagnetic"}, "notes_on_the_results": {"notes": ["Spin–orbit coupling, which is left out, takes much of r²SCAN+rVV10's gap, so the real masses may be far from these, and even several times lighter.", "The real crystal may be a metal, without these band edges.", "The magnetic cell is twice as large as the crystal's primitive cell. That folds the bands, so the next band can be the same one, brought from another wavevector.", "The remaining notes are on the crystal's structure and ground state.", "Calculated moments can open a gap as narrow as this crystal's in one that is really a metal, as r²SCAN's do in TaSe₂, though a real gap may also be wider."]}, "run_times": {"this_property": ["r²SCAN+rVV10 single point with band energies, 7 runs (18 atoms, 300 k-points, spin-polarised): from 46 s (bands at 2 k-points) to 2.5 min (bands at 270 k-points) on 16 vCPUs (AMD EPYC), summing to 12 min.", "BoltzTraP2, band interpolation and Boltzmann transport (18 atoms, 18 bands, 793 irreducible k-points): 28 s on 4 vCPUs (Intel Xeon).", "Together these used 3.3 vCPU-hours."]}}